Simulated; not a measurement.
{"compound": "Ga2(C5H9O2)2(C4H9)4", "formula": "C26H54Ga2O4", "g_per_mol": 570.2, "ligands_with_charges_guessed_from_their_bond_lengths": {"C5H9O2": "[O-]CC1CCCO1, bound by 2 O to 2 metal atoms in the start", "C4H9": "[CH2-]C(C)C, bound by 1 C in the start"}, "crystal": "This packing is hypothetical. The start is the measured structure of Al2(C5H9O2)2(C4H9)4 (at 293 K, 2005, doi:10.1021/om0493199; COD 4060161), with its Al replaced by Ga. A real crystal of the compound, if there is one, may pack or join in another way, which would probably make it less volatile. As it's used here, it's in P-1 and is made of molecules, with 1 C26H54Ga2O4 in a primitive cell.", "method": "Plane-wave PAW DFT in VASP 6.6.1, at 520 eV, without spin–orbit coupling. rev-vdW-DF2 relaxed the crystal, with its cell and in its starting symmetry unless a mode at Γ proved clearly unstable, and the free molecule. r²SCAN-D4, r²SCAN+rVV10 and, in all but the dearest crystals, PBE0-D4 are single points on those structures. The compound is taken to stay this crystal and to evaporate whole: melting, other crystal forms, the loss of a ligand and decomposition weren't calculated, so a value doesn't show that it can be sublimed. Each molecule is in a cube that keeps it over 9 Å from its images, with a dipole correction. The crystal's k-mesh is 2×2×2 for its energies, in a primitive cell of 9.1×9.6×10.1 Å. PBE0's exact exchange is cut off at 7 Å in both phases. No other size of molecule was tried in the vapour. Every method shares rev-vdW-DF2's harmonic vibrations. The crystal has no thermal expansion or disorder, which overstates the entropy of sublimation and the pressure. The gas is ideal, with one conformer and any mirror image. Above its melting point the real pressure is the liquid's, which is lower. The vibrations come from finite differences, of 0.007 Å in the gas and 0.007 Å in the crystal, in a cell of 258 atoms at one k-point, with Phonopy and no dipole–dipole correction. Imaginary modes count as real, and none as under 8 cm⁻¹. By our own approximation, each group that can turn has a weak further spring, so that its entropy tends to a free rotor's and doesn't grow without limit.", "known_errors": ["In a check against measurements, rev-vdW-DF2 met our marks for enthalpies and temperatures, but missed our mark for changes between like compounds. They're mostly halides, carbonyls, cyclopentadienyls and β-diketonates, with no amide or alkoxide. Some vibrations, single points and gases' shapes were redone after its first scores.", "On 69 measured crystals the enthalpy's mean error was 13% in rev-vdW-DF2, 13% in r²SCAN-D4, 19% in r²SCAN+rVV10 and 11% in PBE0-D4, with biases of +8%, +3%, +17% and +3%. Part of that is the measurements', as two of one compound differ by 13% on average, in the 39 that have several. In rev-vdW-DF2 the change between 92 like pairs was off by 14 kJ/mol (81% of its mean size), with the right sign in 40 of the 53 changes of 10 kJ/mol or more.", "On 29, the kelvins at which a measured pressure is reached were off by 8%, 12%, 8% and 12%, in that order of methods, and the pressures by a mean 1.0, 1.6, 1.0 and 1.7 powers of ten. For the 16 metal-organics, hypothetical packings included, log10 of the calculated pressure over the measured one averaged +1.2, +1.9, +0.1 and +2.4, and 9 M(acac)3's entropies of sublimation were 12 to 20% too high, which r²SCAN+rVV10's high enthalpies offset.", "Hypothetical packings were off by 24% in 25 enthalpies and 15% in 6 temperatures, in rev-vdW-DF2. The worst temperature, ZrBr4's, was off by -44%.", "A second DFT program, our DFT code, repeated 44 early crystals' static energies on the same structures. It differed by a mean 1.5% in r²SCAN+rVV10, but was always lower in rev-vdW-DF2: by 4 to 7% for compounds with carbon, and by up to 18% for halides.", "In small crystals, 680 eV (six tested) or finer grids (five) moved the static energies by 0.6% at most. Another 3 Å on the least vacuum and the mesh's least repeat (eleven) moved them by up to 0.3%, or 2% in SbI3. A larger cell for the vibrations moved six crystals' entropies by up to 1.6%, and their lowest optical modes by up to 7%, but in 39 whose first cell had forces of over 0.04 eV/Å it moved the entropy by up to 6%, and in 17 of those a low mode by 10 to 58%. ", "For a random 30 early molecules of over 35 atoms, a longer search of the gas's shapes, from another seed, gained at most 0.6 kJ/mol (0.3% of the static energy). "], "spin": {"net_unpaired_electrons": "0", "about": "No other spin of the crystal's own molecule was calculated. The monomer's spin was chosen separately."}, "sublimation": [{"change": "Ga2(C5H9O2)2(C4H9)4, crystal → Ga2(C5H9O2)2(C4H9)4, gas", "static_energy_kJ_per_mol": {"rev-vdW-DF2": 169.8, "r²SCAN-D4": 150.5, "r²SCAN+rVV10": 174.1, "PBE0-D4": 143.2, "range": "30.9 kJ/mol, 19% of their mean size"}, "enthalpy_at_298_K_kJ_per_mol": {"rev-vdW-DF2": 167.2, "r²SCAN-D4": 147.9, "r²SCAN+rVV10": 171.5, "PBE0-D4": 140.6, "range": "30.9 kJ/mol, 20% of their mean size"}, "entropy_at_298_K_and_1_bar_J_per_mol_K": 302, "zero_point_change_kJ_per_mol": -3.4}, {"change": "1/2 Ga2(C5H9O2)2(C4H9)4, crystal → GaC13H27O2 (the monomer), gas", "static_energy_kJ_per_mol": {"rev-vdW-DF2": 153.1, "r²SCAN-D4": 147.3, "r²SCAN+rVV10": 160.6, "PBE0-D4": 143.8, "range": "16.8 kJ/mol, 11% of their mean size"}, "enthalpy_at_298_K_kJ_per_mol": {"rev-vdW-DF2": 148.8, "r²SCAN-D4": 142.9, "r²SCAN+rVV10": 156.3, "PBE0-D4": 139.5, "range": "16.8 kJ/mol, 11% of their mean size"}, "entropy_at_298_K_and_1_bar_J_per_mol_K": 241, "zero_point_change_kJ_per_mol": -3.3}], "vapour_pressure_over_the_crystal": {"°C": [25, 150, 200, 250], "log10_Pa": {"r²SCAN-D4": [-5.2, 2.5, 4.4, 5.9], "r²SCAN+rVV10": [-9.2, -0.4, 1.8, 3.5], "PBE0-D4": [-3.9, 3.4, 5.2, 6.6]}, "K_at_which_it_is_133_Pa_(1_Torr)": {"rev-vdW-DF2": 470, "r²SCAN-D4": 416, "r²SCAN+rVV10": 483, "PBE0-D4": 395, "range": "88 K, 20% of their mean size"}, "share_of_the_molecules_there": {"Ga2(C5H9O2)2(C4H9)4": {"rev-vdW-DF2": 0.93, "r²SCAN-D4": 1.0, "r²SCAN+rVV10": 0.97, "PBE0-D4": 1.0}, "GaC13H27O2 (the monomer)": {"rev-vdW-DF2": 0.074, "r²SCAN-D4": 0.003, "r²SCAN+rVV10": 0.031, "PBE0-D4": 0.001}}}, "parts_of_the_first_static_energy_kJ_per_mol": {"parting_the_rigid_molecules_in_rev-vdW-DF2": 175.4, "their_relaxing_in_the_gas_in_rev-vdW-DF2": -5.5, "the_D4_term_of_r²SCAN-D4": 104.5, "the_D4_term_of_PBE0-D4": 163.3}, "in_rev-vdW-DF2": {"mean_bonds_Å": {"relaxed_crystal": {"Ga–O": 2.203, "Ga–C": 1.987}, "gas": {"Ga–O": 2.235, "Ga–C": 1.985}}, "crystal": {"density_g_per_cm3": 1.305, "short_contacts_between_molecules_Å": {"H···H": 2.1, "C···H": 2.92, "O···H": 2.83}, "lowest_optical_modes_at_Γ_cm-1": "27 46 57 57 58 67 70 73 74 76 80 85", "space_group": "P-1", "hall_symbol": "-P 1", "cell_Å_and_degrees": [9.114, 9.577, 10.087, 86.446, 68.287, 63.386], "fractional_sites": "Ga 0.6674 0.0028 0.0107; O 0.7750 0.1722 0.8285; O 0.5138 0.0816 0.8998; C 0.4923 0.2402 0.4356; C 0.7482 0.9743 0.3213; C 0.8999 0.7618 0.6767; C 0.0931 0.5410 0.7776; C 0.7820 0.3131 0.8618; C 0.4880 0.2233 0.8379; C 0.7934 0.3906 0.7247; C 0.6584 0.3674 0.6840; C 0.6673 0.2124 0.7415; C 0.5733 0.1039 0.3175; C 0.9166 0.6918 0.8141; C 0.5987 0.1615 0.1687; C 0.8976 0.8105 0.9224; H 0.4743 0.1992 0.5425; H 0.3616 0.3313 0.4403; H 0.5799 0.2966 0.4150; H 0.8511 0.0147 0.2903; H 0.8010 0.8686 0.2464; H 0.7305 0.9378 0.4298; H 0.7693 0.8645 0.7006; H 0.9168 0.6744 0.5988; H 0.0031 0.8008 0.6245; H 0.1071 0.4524 0.7026; H 0.1054 0.4873 0.8754; H 0.2062 0.5680 0.7263; H 0.8972 0.2764 0.8915; H 0.6600 0.3897 0.9545; H 0.4049 0.2445 0.7746; H 0.4176 0.3262 0.9222; H 0.9286 0.3265 0.6422; H 0.7616 0.5151 0.7399; H 0.5239 0.4656 0.7382; H 0.6891 0.3622 0.5678; H 0.7371 0.1133 0.6549; H 0.4790 0.0538 0.3414; H 0.8076 0.6591 0.8649; H 0.6997 0.2043 0.1404; H 0.4738 0.2636 0.1732; H 0.0022 0.8485 0.8735; H 0.9226 0.7500 0.0146"}, "gas": {"Ga2(C5H9O2)2(C4H9)4": {"search": "The learned potential OrbMol-v2 relaxed 40 shaken starts, with any groups turned, and no other isomer tried. DFT relaxed the shape that it has in the crystal's start, and the potential's lowest. They ended within 0.3 kJ/mol.", "ligand_atoms_at_bonding_distance": "Ga has 2 C and 2 O (×2)", "dipole_D": 0.0, "symmetry_within_0.3_Å": {"symmetry_number": 1}, "lowest_modes_cm-1": "16 22 26 33 33 37 45 47 52 57 57 60", "structure_Å": "Ga 1.529 0.171 -0.306; Ga -1.529 -0.171 0.306; O 2.754 1.374 1.742; O -2.754 -1.374 -1.742; O 0.203 0.615 1.089; O -0.203 -0.615 -1.089; C 2.974 -3.928 -0.186; C 2.930 -2.356 -2.151; C 1.135 3.762 -0.474; C 1.044 3.555 -2.978; C -2.974 3.928 0.186; C -2.930 2.356 2.151; C -1.135 -3.762 0.474; C -1.044 -3.555 2.978; C 3.949 0.941 2.426; C -3.949 -0.941 -2.426; C 0.600 0.539 2.447; C -0.600 -0.539 -2.447; C 3.848 1.580 3.804; C -3.848 -1.580 -3.804; C 2.350 1.420 4.106; C -2.350 -1.420 -4.106; C 1.692 1.560 2.725; C -1.692 -1.560 -2.725; C 2.359 -2.646 -0.760; C 0.935 2.800 -1.648; C -2.359 2.646 0.760; C -0.935 -2.800 1.648; C 2.566 -1.452 0.184; C 1.933 1.631 -1.583; C -2.566 1.452 -0.184; C -1.933 -1.631 1.583; H 2.810 -4.792 -0.852; H 2.539 -4.170 0.797; H 4.063 -3.808 -0.050; H 4.019 -2.183 -2.093; H 2.479 -1.455 -2.599; H 2.760 -3.198 -2.842; H 1.037 3.238 0.487; H 0.399 4.582 -0.497; H 2.144 4.207 -0.513; H 0.323 4.389 -3.030; H 0.854 2.886 -3.833; H 2.057 3.976 -3.100; H -2.810 4.792 0.852; H -2.539 4.170 -0.797; H -4.063 3.808 0.050; H -4.019 2.183 2.093; H -2.479 1.455 2.599; H -2.760 3.198 2.842; H -1.037 -3.238 -0.487; H -0.399 -4.582 0.497; H -2.144 -4.207 0.513; H -0.323 -4.389 3.030; H -0.854 -2.886 3.833; H -2.057 -3.976 3.100; H 4.808 1.277 1.827; H 3.971 -0.163 2.496; H -4.808 -1.277 -1.827; H -3.971 0.163 -2.496; H -0.265 0.743 3.108; H 0.981 -0.475 2.698; H 0.265 -0.743 -3.108; H -0.981 0.475 -2.698; H 4.121 2.645 3.747; H 4.493 1.094 4.551; H -4.121 -2.645 -3.747; H -4.493 -1.094 -4.551; H 2.150 0.416 4.519; H 1.972 2.162 4.823; H -2.150 -0.416 -4.519; H -1.972 -2.162 -4.823; H 1.291 2.576 2.559; H -1.291 -2.576 -2.559; H 1.272 -2.814 -0.870; H -0.095 2.397 -1.578; H -1.272 2.814 0.870; H 0.095 -2.397 1.578; H 3.642 -1.193 0.216; H 2.289 -1.738 1.215; H 2.949 2.017 -1.379; H 1.992 1.136 -2.572; H -3.642 1.193 -0.216; H -2.289 1.738 -1.215; H -2.949 -2.017 1.379; H -1.992 -1.136 2.572"}, "GaC13H27O2 (the monomer)": {"search": "The learned potential OrbMol-v2 relaxed 48 shaken starts, with its groups turned and its ligands swung about the metal. DFT relaxed the shape that it has in the crystal's start, and the potential's lowest. The second ended lower, by 5.1 kJ/mol.", "net_unpaired_electrons": 0, "ligand_atoms_at_bonding_distance": "Ga has 2 C and 2 O", "dipole_D": 4.41, "symmetry_within_0.3_Å": {"symmetry_number": 1, "is_chiral": true}, "lowest_modes_cm-1": "28 38 49 56 66 68 96 115 124 137 158 164", "structure_Å": "Ga 0.768 0.283 0.053; O 0.643 0.564 1.908; O -0.644 -1.323 0.480; C -2.364 2.933 -1.501; C -0.901 3.304 0.517; C 1.565 -2.011 -2.299; C 2.910 0.077 -2.711; C -0.573 0.107 2.433; C -1.899 -1.591 -0.201; C -2.665 -2.455 0.788; C -2.311 -1.798 2.133; C -0.872 -1.311 1.948; C -1.471 2.261 -0.450; C 2.700 -1.121 -1.782; C -0.349 1.448 -1.114; C 2.455 -0.683 -0.331; H -3.182 3.504 -1.033; H -2.811 2.190 -2.182; H -1.771 3.632 -2.115; H -0.270 4.023 -0.035; H -0.279 2.835 1.294; H -1.705 3.876 1.008; H 1.387 -2.866 -1.626; H 1.787 -2.405 -3.304; H 0.624 -1.436 -2.369; H 3.735 0.716 -2.358; H 2.001 0.700 -2.761; H 3.148 -0.248 -3.737; H -0.533 0.097 3.542; H -1.433 0.760 2.146; H -1.652 -2.086 -1.150; H -2.423 -0.640 -0.408; H -2.290 -3.490 0.751; H -3.745 -2.469 0.586; H -2.975 -0.937 2.324; H -2.405 -2.492 2.980; H -0.125 -2.012 2.355; H -2.113 1.574 0.137; H 3.629 -1.725 -1.808; H 0.334 2.144 -1.639; H -0.764 0.796 -1.906; H 3.284 -0.043 0.022; H 2.441 -1.561 0.339"}}}, "run_times": ["r²SCAN single point on a molecule, to choose its spin, in VASP (86 atoms): 55 s on 32 vCPUs (AMD EPYC).", "rev-vdW-DF2 relaxation of a crystal and its cell in VASP (86 atoms): 1,388 s on 16 vCPUs (Intel Xeon).", "rev-vdW-DF2 force constants of a crystal by finite differences in VASP, 8 runs (258 atoms): 2,165 to 3,203 s each on 32 vCPUs (AMD EPYC, Intel Xeon).", "phonons and free energies from the force constants, in Phonopy (86 atoms): 6 s on 4 vCPUs (Intel Xeon).", "single points on a crystal, up to r²SCAN+rVV10, in VASP (86 atoms): 321 s on 16 vCPUs (AMD EPYC).", "single points on a crystal, up to PBE0, in VASP (86 atoms): 2,110 s on 16 vCPUs (Intel Xeon).", "rev-vdW-DF2 single point on a molecule in its crystal's shape, in VASP (86 atoms): 161 s on 32 vCPUs (Intel Xeon).", "a search of a molecule's shapes, with the learned potential OrbMol-v2, 3 runs (43 to 86 atoms): 164 to 407 s each on 8 vCPUs (AMD EPYC, Intel Xeon).", "rev-vdW-DF2 relaxation of a molecule in VASP, 2 runs (86 atoms): 742 to 1,383 s each on 32 vCPUs (AMD EPYC).", "rev-vdW-DF2 force constants of a molecule by finite differences in VASP, 12 runs (86 atoms): 1,176 to 2,019 s each on 32 vCPUs (AMD EPYC, Intel Xeon).", "single points on a molecule, up to r²SCAN+rVV10, in VASP (86 atoms): 714 s on 32 vCPUs (AMD EPYC).", "single points on a molecule, up to PBE0, in VASP (86 atoms): 439 s on 32 vCPUs (AMD EPYC).", "r²SCAN single point on a molecule, to choose its spin, in VASP (43 atoms): 60 s on 16 vCPUs (AMD EPYC).", "rev-vdW-DF2 relaxation of a molecule in VASP, 2 runs (43 atoms): 521 to 1,336 s each on 16 vCPUs (AMD EPYC).", "rev-vdW-DF2 force constants of a molecule by finite differences in VASP, 6 runs (43 atoms): 1,913 to 2,574 s each on 16 vCPUs (AMD EPYC).", "single points on a molecule, up to r²SCAN+rVV10, in VASP (43 atoms): 401 s on 16 vCPUs (AMD EPYC).", "single points on a molecule, up to PBE0, in VASP (43 atoms): 178 s on 16 vCPUs (AMD EPYC)."]}